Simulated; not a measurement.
{"formula": "HfO2", "space_group": "Pca2_1", "property": "point defect", "of": {"defect": "Se on O's site", "site": ["O", "4a", 0.133, 0.43, 0.3602]}, "method": {"name": "DD-RSH-CAM supercell at one k-point, with the atoms relaxed from where r²SCAN left them after a search in PBEsol, and corrected for its size", "program": "VASP 6.6.1, with our DFT code for the band gap and the permittivities, and pydefect 0.10.1 for the correction", "known_error": "This sort of defect wasn't checked systematically, but donors' levels deeper than 0.1 eV were 0.4 eV from measured ones on average, and anion vacancies' 0.2 eV; those tests had no relaxation in the hybrid. This method failed a later check on impurities of many sorts, though it would have passed without the cases in Ge. It missed 6 of 24 measured levels, and we allowed at most a fifth. With each missed one put at a band edge, it was off by 19% of the gap on average, and a guess of mid-gap by 28%. That leaves out 82 more, which it hadn't settled or hadn't been run for. Of the 17 in hosts other than Ge it missed 3, and was off by 14%, against that guess's 25%."}, "notes": ["No charge more positive than +4 was calculated, though it may reach one, so a level may be missing. An electron that might trap itself beside it wasn't sought. Only the nearest neighbours are listed, so longer bonds may be left out. An element's sites are numbered in the order in which the structure lists them.", "The remaining notes are on the crystal's structure and ground state.", "The gap in r²SCAN is typically 20 to 30% too narrow, by our tests."], "caution": "Some of these results are doubtful; see the notes after them.", "structure": {"cell": {"a": 5.247, "b": 5.031, "c": 5.06}, "sites": [["Hf", "4a", 0.0325, 0.233, 0], ["O", "4a", 0.133, 0.43, 0.3602], ["O", "4a", 0.2321, 0.9611, 0.7499]], "relaxed_in": "r²SCAN", "starting_structure": "a calculated one from the Materials Project"}, "values": {"host_band_gap_eV": 7.19, "stable_charges": null, "transition_levels": [{"charges": "+4/+2", "above_valence_band_eV": 1.99, "below_conduction_band_eV": 5.2}, {"charges": "+2/0", "above_valence_band_eV": 2.8, "below_conduction_band_eV": 4.39}, {"charges": "0/-2", "above_valence_band_eV": null, "below_conduction_band_eV": null}, {"charges": "-2/-4", "above_valence_band_eV": null, "below_conduction_band_eV": null}]}, "ground_state": {"method": "r²SCAN", "program": "our DFT code", "energy_above_hull_meV_per_atom": 20, "magnetic_order": "none"}, "notes_on_the_results": {"notes": ["Charges from +4 to −4 were calculated, in a supercell of 96 atoms whose images lie 10.5 Å apart. There, at one mean-value k-point, away from Γ, VASP relaxed 117 defect structures with PBEsol, and then, with r²SCAN, the best at each charge that the defect held. A relaxation stops, often at its first step in the second functional, once it is predicted to gain under 4 meV more in the first or 8 meV in the second, and that gain is counted. One that runs out of steps may have up to 50 meV left. The size correction (after Kumagai and Oba) uses a static permittivity of 19 to 24 by axis. Each of two sites of O had its own search through the charges. The numbers here are for the site O1, on which the defect costs least in r²SCAN, to within 0.1 eV, in mid-gap.", "VASP then relaxed the perfect cell and nine of the defect's structures in DD-RSH-CAM, on the same lattice. The perfect cell's atoms moved by up to 0.05 Å, which gained 0.15 eV, and the defect's structures were given the same moves beforehand. The valence-band top is the perfect cell's highest level, moved by r²SCAN's step from its k-point to the true top. The gap of 7.19 eV is DD-RSH-CAM's by our DFT code on r²SCAN's structure, plus the 0.07 eV by which relaxing widened it at the cell's k-point. These values leave out spin–orbit coupling, which narrows the ground state's gap by 0.05 eV. DD-RSH-CAM's share of exact exchange falls from 100% at short range to 21% at long range, which is the inverse of the crystal's electronic permittivity, and is half way between at 0.3 Å. Where a band edge is made of d levels whose shell isn't full, DD-RSH-CAM's gap can be far too wide: by 1 to 3 eV in the monoxides from MnO to NiO (Liu et al., 2020, J. Phys.: Condens. Matter 32, 015502). In our tests it is 0.7 eV too wide in TiO₂, whose shell is empty, and in LiCoO₂, whose cobalt has no moment, it is 6.5 eV where HSE06 gives 4.2.", "The study in r²SCAN has these doubts. At a charge of −2, but for the move of the conduction-band bottom to HSE06's, electrons are bound hardly more deeply than in the perfect crystal, if at all, and may lie on the host. So that charge isn't counted. At a charge of −4, but for the move of the conduction-band bottom to HSE06's, electrons are bound hardly more deeply than in the perfect crystal, if at all, and may lie on the host. So that charge isn't counted. Whether a charge more negative than 0 is stable isn't known, since that turns on an energy that this method can't give. The hybrid started only from its structures, so a level beside a charge of −2 and −4 isn't settled here either.", "With r²SCAN, VASP also ran the states that are stable or nearly so in a larger supercell, of 192 atoms whose images lie 14.3 Å apart, but at a charge of −4, a carrier that was held in the first cell didn't stay localised there. So they all keep the first cell's energies, of which that state's is less sure than usual.", "As the Fermi level rises through the gap, the defect's charge seems to go from +4 to +2, then 0, then −2, then −4. (+4/+2) lies 1.99 eV above the valence-band top and 5.20 eV below the conduction-band bottom. It takes more than one electron at once (negative U), and there the charge +3 lies 0.60 eV higher. (+2/0) lies 2.80 eV above the valence-band top and 4.39 eV below the conduction-band bottom. It takes more than one electron at once (negative U), and there the charge +1 lies 0.28 eV higher. (0/−2) isn't settled, and came out 6.00 eV above the valence-band top and 1.19 eV below the conduction-band bottom. It takes more than one electron at once (negative U), and there the charge −1 lies 0.23 eV higher. (−2/−4) isn't settled, and came out 6.36 eV above the valence-band top and 0.83 eV below the conduction-band bottom. It takes more than one electron at once (negative U), and there the charge −3 lies 0.15 eV higher.", "Counting from the valence-band top, the study from r²SCAN's energies, in HSE06's gap of 6.1 eV, has (+4/+2) at 1.29 eV; (+2/0) at 2.00 eV; (0/−2) at 5.28 eV; (−2/−4) at 5.62 eV. That puts (+4/+2) 4.80 eV, (+2/0) 4.08 eV, (0/−2) 0.80 eV and (−2/−4) 0.46 eV below HSE06's conduction-band bottom. Not all of that study's levels are settled.", "At a charge of 0, it has 3 Hf at 2.40 to 2.54 Å and 5 O at 2.63 to 2.83 Å, where O had 3 Hf at 2.03 to 2.14 Å and 5 O at 2.52 to 2.98 Å, and lies 0.5 Å off the site. At a charge of −2, it has 3 Hf at 2.45 to 2.55 Å and 6 O at 2.69 to 2.96 Å, where O had 3 Hf at 2.03 to 2.14 Å and 6 O at 2.52 to 2.98 Å, and lies 0.4 Å off the site. At a charge of +2, it has 1 O at 1.83 Å, where O had 3 Hf at 2.03 to 2.14 Å (of which 3 Hf are now 2.45 to 2.55 Å away), and one O atom has moved 0.8 Å towards the defect's site. At a charge of −4, it has 4 Hf at 2.47 to 3.00 Å and 6 O at 2.69 to 2.98 Å, where O had 3 Hf at 2.03 to 2.14 Å and 6 O at 2.52 to 2.98 Å, and lies 0.4 Å off the site. At a charge of +4, it has 3 O at 1.76 to 2.11 Å, where O had 3 Hf at 2.03 to 2.14 Å (of which 3 Hf are now 2.44 to 3.35 Å away), and lies 1.3 Å off the site, and one Hf atom has moved 0.9 Å away from the defect's site.", "The defect's own relaxation in DD-RSH-CAM gained 0.14 eV at +4, 0.12 eV at +3, 0.09 eV at +2, 0.05 eV at +1, 0.05 eV at 0, 0.06 eV at −1, 0.12 eV at −2, 0.18 eV at −3 and 0.14 eV at −4.", "The following capture's numbers are only for information, and aren't settled, since one of its two states isn't counted as stable. At a charge of +2 the defect can capture an electron from the conduction-band bottom, which frees 4.11 eV. The atoms then move, by 7.2 amu^½ Å in mass-weighted distance, and give 2.60 eV to phonons, so the emission peaks at 1.51 eV. Of that relaxation, 0.31 eV is the correction for the cell's size, mostly for the ions' polarisation beyond it. The motion and its forces are only those within the cell. By the forces that set off that motion, the phonons' mean energy is 52 meV, and so the Huang–Rhys factor is 50. That makes the band 0.87 eV wide at half its height in the cold, and 0.99 eV at 300 K. The two states' parabolas cross 0.22 eV up, which is the classical barrier to capture without light. Any error in DD-RSH-CAM's gap passes into these energies. This capture is at the level (+2/+1), 3.08 eV above the valence-band top and 4.11 eV below the conduction-band bottom. That isn't among the levels above, since the state at a charge of +1 misses being stable by 0.28 eV where it comes nearest. In that state, with one unpaired electron and 68% of the atoms' spin on one Se and one O, it has 3 Hf at 2.40 to 2.57 Å and 6 O at 2.48 to 2.91 Å, where O had 3 Hf at 2.03 to 2.14 Å and 5 O at 2.52 to 2.98 Å, and lies 0.4 Å off the site.", "The levels on the other site are only for information, and are from r²SCAN's energies, counted from HSE06's valence-band top. On O2 it costs 0.81 eV more in mid-gap, and has (+4/+2) at 1.73 eV; (+2/0) at 2.16 eV; (0/−2) at 5.15 eV; (−2/−4) at 5.40 eV.", "This defect has no settled list of stable charges in HSE06 or DD-RSH-CAM, so the functionals aren't compared on those, or on whether it has donor or acceptor levels. Of the levels that can be compared, (+4/+2) differs most: r²SCAN, HSE06 and DD-RSH-CAM put it 21%, 22% and 28% of the way up their gaps, and differ by 7% of the gap. Levels that aren't settled in HSE06 or DD-RSH-CAM are left out of this comparison, and the functionals may differ more on those. These results aren't independent: each hybrid starts from r²SCAN's structures and spins and tries no other charge, and r²SCAN takes HSE06's band edges.", "The remaining notes are on the crystal's structure and ground state.", "The crystal lies 20 meV per atom above another structure of this formula, a measured one (COD 1528988) in space group P2_1/c."]}, "run_times": {"this_property": ["Our DFT code, r²SCAN DFPT permittivity and Born charges with their ground state (12 atoms, 96 k-points, further k-points of its own for the field's response): 10 s on 16 vCPUs (AMD EPYC).", "Our DFT code, RPA@r²SCAN dielectric matrix at one q-point with its ground state (12 atoms, 4 k-points, 1,199 empty bands, 150 eV screening cutoff): 20 s on 16 vCPUs (AMD EPYC).", "Our DFT code, DD-RSH-CAM single point (12 atoms, 36 k-points): 30 s on 16 vCPUs (AMD EPYC).", "Our DFT code, DD-RSH-CAM's screened stand-in single point with band energies (12 atoms, 36 k-points, bands at 10 k-points): 87 s on 16 vCPUs (AMD EPYC).", "Our DFT code, r²SCAN single point (12 atoms, 96 k-points): 13 s on 4 vCPUs (AMD EPYC).", "Our DFT code, HSE06 single point with band energies (12 atoms, 36 k-points, bands at 10 k-points): 60 s on 16 vCPUs (AMD EPYC).", "Our DFT code, r²SCAN single point with band energies (12 atoms, 128 k-points, bands at 4 k-points): 17 s on 4 vCPUs (AMD EPYC).", "Our DFT code, r²SCAN DFPT Γ-point phonons, permittivity and Born charges with their ground state (12 atoms, 96 k-points, further k-points of its own for the field's response): 32 s on 16 vCPUs (AMD EPYC).", "pydefect, finite-size charge corrections, 151 runs: 1 to 5 s each on 4 vCPUs, summing to 5.4 min.", "Its runs, timed or not, include those on the perfect crystal, and the semilocal search for the defect's structures."]}}